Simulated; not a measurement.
{"series": "Ions by the loss of Et from SnEtX3, in the gas", "what_changes": "the ligand X", "about": "These values are gathered from the members' own records, and the series may have further members that aren't given here. A pair of members is compared in the methods that have both. The methods disagree on it if two put it in opposite orders, each by more than any stated margin, and it's otherwise too close to tell if one is within that margin. Signs are counted likewise. A percentage is null where the mean size is within the margin. Agreement between methods doesn't show that they're right.", "quantities": [{"quantity": "the threshold at 0 K of dissociative attachment, with the electron on what is lost, in eV", "methods_and_checks": ["A threshold is the least energy that an electron has to bring for the parts at rest, with no barrier or resonance calculated, and a negative one means that the step gives out energy. Single points in PySCF, in a triple-zeta basis with diffuse functions (quadruple zeta for CCSD(T)), on ωB97X-D3(BJ) structures, with a shared spin–orbit shift and, unless the value is vertical, zero-point energy. A member may never have been made. Each ion has the lowest form that any start reached. Other isomers weren't searched for, and may lie lower. Thresholds of attachment aren't checked against measurements."], "members": [{"member": "e⁻ + SnH3Et → SnH3 + C2H5⁻ (X = H)", "ωB97M-V": 2.97, "PBE0-D3(BJ)": 3.02, "r²SCAN-D4": 2.88, "B2GP-PLYP-D3(BJ)": 3.06, "CCSD(T)": 2.99}, {"member": "e⁻ + SnMe3Et → SnMe3 + C2H5⁻ (X = Me)", "ωB97M-V": 3.04, "PBE0-D3(BJ)": 3.06, "r²SCAN-D4": 2.92, "B2GP-PLYP-D3(BJ)": 3.1, "CCSD(T)": 3.08}, {"member": "e⁻ + SnEtCl3 → SnCl3 + C2H5⁻ (X = Cl)", "ωB97M-V": 3.02, "PBE0-D3(BJ)": 3.04, "r²SCAN-D4": 2.89, "B2GP-PLYP-D3(BJ)": 3.1, "CCSD(T)": 3.08}], "agreement": {"margin": 0.05, "all methods": {"on_each_member's_sign": {"agree": 3, "disagree": 0}, "on_each_pair's_order": {"agree": 0, "disagree": 0, "too_close_to_tell": 3}}, "PBE0-D3(BJ) against ωB97M-V": {"on_each_member's_sign": {"agree": 3, "disagree": 0}, "on_each_pair's_order": {"agree": 0, "disagree": 0, "too_close_to_tell": 3}, "mean_difference": 0.03, "mean_absolute_difference_as_percent_of_the_mean_size": 1.0, "mean_absolute_difference_in_changes_between_members_as_percent_of_their_mean_size": null}, "r²SCAN-D4 against ωB97M-V": {"on_each_member's_sign": {"agree": 3, "disagree": 0}, "on_each_pair's_order": {"agree": 0, "disagree": 0, "too_close_to_tell": 3}, "mean_difference": -0.113, "mean_absolute_difference_as_percent_of_the_mean_size": 3.8, "mean_absolute_difference_in_changes_between_members_as_percent_of_their_mean_size": null}, "B2GP-PLYP-D3(BJ) against ωB97M-V": {"on_each_member's_sign": {"agree": 3, "disagree": 0}, "on_each_pair's_order": {"agree": 0, "disagree": 0, "too_close_to_tell": 3}, "mean_difference": 0.0767, "mean_absolute_difference_as_percent_of_the_mean_size": 2.5, "mean_absolute_difference_in_changes_between_members_as_percent_of_their_mean_size": null}, "CCSD(T) against ωB97M-V": {"on_each_member's_sign": {"agree": 3, "disagree": 0}, "on_each_pair's_order": {"agree": 1, "disagree": 0, "too_close_to_tell": 2}, "mean_difference": 0.04, "mean_absolute_difference_as_percent_of_the_mean_size": 1.3, "mean_absolute_difference_in_changes_between_members_as_percent_of_their_mean_size": null}}}, {"quantity": "the threshold at 0 K of dissociative ionisation, in eV", "methods_and_checks": ["A threshold is the least energy that an electron has to bring for the parts at rest, with no barrier or resonance calculated, and a negative one means that the step gives out energy. Single points in PySCF, in a triple-zeta basis with diffuse functions (quadruple zeta for CCSD(T)), on ωB97X-D3(BJ) structures, with a shared spin–orbit shift and, unless the value is vertical, zero-point energy. A member may never have been made. Each ion has the lowest form that any start reached. Other isomers weren't searched for, and may lie lower. The check that follows covers only the members that are marked as within it. On 16 measured thresholds of dissociative ionisation (of halomethanes, three hydrides and three carbonyls), ωB97M-V is off by a mean of 0.25 eV (2.1%), which passes the limit of 3% that was set beforehand, as do its trends."], "members": [{"member": "e⁻ + SnH3Et → SnH3⁺ + C2H5 + 2 e⁻ (X = H)", "ωB97M-V": 10.28, "PBE0-D3(BJ)": 10.26, "r²SCAN-D4": 10.19, "B2GP-PLYP-D3(BJ)": 10.28, "CCSD(T)": 10.39}, {"member": "e⁻ + SnMe3Et → SnMe3⁺ + C2H5 + 2 e⁻ (X = Me)", "ωB97M-V": 9.1, "PBE0-D3(BJ)": 8.97, "r²SCAN-D4": 8.88, "B2GP-PLYP-D3(BJ)": 9.05, "CCSD(T)": 9.21}, {"member": "e⁻ + SnEtCl3 → SnCl3⁺ + C2H5 + 2 e⁻ (X = Cl)", "ωB97M-V": 11.45, "PBE0-D3(BJ)": 11.35, "r²SCAN-D4": 11.23, "B2GP-PLYP-D3(BJ)": 11.44, "CCSD(T)": 11.5}], "agreement": {"margin": 0.05, "all methods": {"on_each_member's_sign": {"agree": 3, "disagree": 0}, "on_each_pair's_order": {"agree": 3, "disagree": 0}}, "PBE0-D3(BJ) against ωB97M-V": {"on_each_member's_sign": {"agree": 3, "disagree": 0}, "on_each_pair's_order": {"agree": 3, "disagree": 0}, "mean_difference": -0.0833, "mean_absolute_difference_as_percent_of_the_mean_size": 0.8, "mean_absolute_difference_in_changes_between_members_as_percent_of_their_mean_size": 4.7}, "r²SCAN-D4 against ωB97M-V": {"on_each_member's_sign": {"agree": 3, "disagree": 0}, "on_each_pair's_order": {"agree": 3, "disagree": 0}, "mean_difference": -0.177, "mean_absolute_difference_as_percent_of_the_mean_size": 1.7, "mean_absolute_difference_in_changes_between_members_as_percent_of_their_mean_size": 5.5}, "B2GP-PLYP-D3(BJ) against ωB97M-V": {"on_each_member's_sign": {"agree": 3, "disagree": 0}, "on_each_pair's_order": {"agree": 3, "disagree": 0}, "mean_difference": -0.02, "mean_absolute_difference_as_percent_of_the_mean_size": 0.2, "mean_absolute_difference_in_changes_between_members_as_percent_of_their_mean_size": 2.1}, "CCSD(T) against ωB97M-V": {"on_each_member's_sign": {"agree": 3, "disagree": 0}, "on_each_pair's_order": {"agree": 3, "disagree": 0}, "mean_difference": 0.09, "mean_absolute_difference_as_percent_of_the_mean_size": 0.9, "mean_absolute_difference_in_changes_between_members_as_percent_of_their_mean_size": 2.6}}}, {"quantity": "the threshold at 0 K of dissociative attachment, with the electron on what remains, in eV", "methods_and_checks": ["A threshold is the least energy that an electron has to bring for the parts at rest, with no barrier or resonance calculated, and a negative one means that the step gives out energy. Single points in PySCF, in a triple-zeta basis with diffuse functions (quadruple zeta for CCSD(T)), on ωB97X-D3(BJ) structures, with a shared spin–orbit shift and, unless the value is vertical, zero-point energy. A member may never have been made. Each ion has the lowest form that any start reached. Other isomers weren't searched for, and may lie lower. Thresholds of attachment aren't checked against measurements."], "members": [{"member": "e⁻ + SnH3Et → SnH3⁻ + C2H5 (X = H)", "ωB97M-V": 0.86, "PBE0-D3(BJ)": 0.8, "r²SCAN-D4": 0.6, "B2GP-PLYP-D3(BJ)": 0.9, "CCSD(T)": 0.88}, {"member": "e⁻ + SnMe3Et → SnMe3⁻ + C2H5 (X = Me)", "ωB97M-V": 1.23, "PBE0-D3(BJ)": 1.2, "r²SCAN-D4": 0.96, "B2GP-PLYP-D3(BJ)": 1.2, "CCSD(T)": 1.22}, {"member": "e⁻ + SnEtCl3 → SnCl3⁻ + C2H5 (X = Cl)", "ωB97M-V": -1.32, "PBE0-D3(BJ)": -1.34, "r²SCAN-D4": -1.52, "B2GP-PLYP-D3(BJ)": -1.37, "CCSD(T)": -1.27}], "agreement": {"margin": 0.05, "all methods": {"on_each_member's_sign": {"agree": 3, "disagree": 0}, "on_each_pair's_order": {"agree": 3, "disagree": 0}}, "PBE0-D3(BJ) against ωB97M-V": {"on_each_member's_sign": {"agree": 3, "disagree": 0}, "on_each_pair's_order": {"agree": 3, "disagree": 0}, "mean_difference": -0.0367, "mean_absolute_difference_as_percent_of_the_mean_size": 3.2, "mean_absolute_difference_in_changes_between_members_as_percent_of_their_mean_size": 1.6}, "r²SCAN-D4 against ωB97M-V": {"on_each_member's_sign": {"agree": 3, "disagree": 0}, "on_each_pair's_order": {"agree": 3, "disagree": 0}, "mean_difference": -0.243, "mean_absolute_difference_as_percent_of_the_mean_size": 21.4, "mean_absolute_difference_in_changes_between_members_as_percent_of_their_mean_size": 2.7}, "B2GP-PLYP-D3(BJ) against ωB97M-V": {"on_each_member's_sign": {"agree": 3, "disagree": 0}, "on_each_pair's_order": {"agree": 3, "disagree": 0}, "mean_difference": -0.0133, "mean_absolute_difference_as_percent_of_the_mean_size": 3.5, "mean_absolute_difference_in_changes_between_members_as_percent_of_their_mean_size": 3.5}, "CCSD(T) against ωB97M-V": {"on_each_member's_sign": {"agree": 3, "disagree": 0}, "on_each_pair's_order": {"agree": 3, "disagree": 0}, "mean_difference": 0.02, "mean_absolute_difference_as_percent_of_the_mean_size": 2.3, "mean_absolute_difference_in_changes_between_members_as_percent_of_their_mean_size": 2.4}}}]}